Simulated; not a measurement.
{"formula": "ScVO4", "space_group": "P2_1/c", "property": "Bader charges", "method": {"name": "r²SCAN, with Bader's analysis of the density", "program": "our DFT code", "known_error": "In our tests on over 100 crystals, our DFT code's and VASP's mean charges of an element differed by 0.01 e in the median, and by about 0.3 e at most, in perchlorates, where our DFT code's match a calculation with all the electrons."}, "notes": ["A Bader charge is not an oxidation state: in a salt it's usually smaller, and in an alloy it also counts how the atoms share the space.", "Our own script averages the atoms' charges, and gives any maximum of the density on a bond between two like atoms of a non-metal or metalloid to those atoms.", "The remaining notes are on the crystal's structure and ground state.", "The gap in r²SCAN is typically 20 to 30% too narrow, by our tests."], "values": {"mean_charges_e": {"Sc": 2.14, "V": 2.4, "O": -1.13}, "mean_basin_volumes_Å3": {"Sc": 8.4, "V": 6.2, "O": 12.5}}, "structure": {"cell": {"a": 5.491, "b": 4.691, "c": 5.445, "beta": 113.04}, "sites": [["Sc", "2a", 0, 0, 0], ["V", "2d", 0.5, 0, 0.5], ["O", "4e", 0.1785, 0.1695, 0.3805], ["O", "4e", 0.3731, 0.7085, 0.6845]], "relaxed_in": "r²SCAN", "starting_structure": "a calculated one from the Alexandria database"}, "ground_state": {"method": "r²SCAN", "program": "our DFT code", "energy_above_hull_meV_per_atom": 136, "magnetic_order": "none"}, "notes_on_the_results": {"notes": ["The remaining notes are on the crystal's structure and ground state.", "The crystal lies 136 meV per atom above another structure of this formula, a measured one (COD 4501809) in space group I4_1/amd."]}, "run_times": {"this_property": ["Our DFT code, r²SCAN single point with Bader charges (12 atoms, 288 k-points): 24 s on 4 vCPUs (AMD EPYC)."]}}